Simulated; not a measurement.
{"title": "H₂O replacing NH₂ on (*Si)₂(*SiH)Si(NH₂), with a second H₂O as the proton's relay, on Si(100)-(2×1), with one NH₂ and one H on each dimer, and every NH₂ on the same side of the row", "sort": "exchange of an end group", "process": "chemical etching, by neutral molecules or atoms in a vacuum, with no ions, light or solvent", "equation": "(*Si)₂(*SiH)Si(NH₂) + H₂O(g) + H₂O(g) → (*Si)₂(*SiH)Si(OH) + H₂O(g) + NH₃(g)", "notation": "A star marks an atom that is bound to the rest of the solid, a dot a dangling bond, and (g) one molecule or atom in the gas.", "surface": "Si(100)-(2×1), with one NH₂ and one H on each dimer, and every NH₂ on the same side of the row.", "molecules": ["H₂O, water"], "series": [{"series": "A molecule breaks one of a surface atom's bonds (the proton's relay: H₂O; the surface: Si(100)-(2×1), with one NH₂ and one H on each dimer, and every NH₂ on the same side of the row; the site: 1; the bond: to NH₂; the atom's end groups: (NH₂); the atom's bonds to the solid: 3)", "what_changes": "the etchant", "here": "H₂O"}, {"series": "A molecule breaks one of a surface atom's bonds (the etchant: H₂O; the surface: Si(100)-(2×1), with one NH₂ and one H on each dimer, and every NH₂ on the same side of the row; the site: 1; the bond: to NH₂; the atom's end groups: (NH₂); the atom's bonds to the solid: 3)", "what_changes": "the proton's relay", "here": "H₂O"}], "method": {"slab": "The slab was cut from the bulk crystal, with 7 atomic layers and an H-capped back. The lowest 2 layers and their H are held. The top's arrangement is the lowest in DFT of several that annealing with the learned potential PET-MAD-S proposed. For this record DFT relaxed all but the 32 held atoms of the slab's 88 (Si₅₆N₄H₂₈), in a periodic cell of 10.87 by 10.87 Å at 90° (1.18 nm²) that is 27.5 Å high. The cell's sides and the held atoms' places were set beforehand, with our DFT code, another plane-wave PAW code.", "dft": "Plane-wave PAW DFT in VASP 6.6.1, with a cutoff of 500 eV, a 2×2 mesh of k-points shifted from Γ by 0.5 and 0.5 of a step, Gaussian smearing of 0.01 eV and a dipole correction. Each gas is one molecule in a box, at the same cutoff. The PAW datasets are VASP's H_GW, N_GW_new, O_GW_new and Si, whose projectors are applied in real space on slabs. Structures were converged on r²SCAN+rVV10's own forces, to 0.03 eV/Å unless a doubt says otherwise, by our optimiser, in which a learned potential only chooses the next point. Each energy is then a single point from a fresh start, with its total moment held at a whole number. Where a closed shell on a slab had orbitals that polarise easily, or a narrow gap, a start with opposed moments was tried too, and a triplet if that won, if the gap was narrow or, in r²SCAN+rVV10, if one atom had filled and empty levels close together. A molecule with a small gap was tried at other total moments. Other methods began from r²SCAN+rVV10's moments, and on a slab kept an open shell's total. The lowest state is given, and that search can miss a lower one. The values in HSE06-D3(BJ), rev-vdW-DF2 and RPBE are such single points on r²SCAN+rVV10's structures, and not those methods' own minima or saddles. RPBE has no dispersion term, so can put a state that dispersion binds, as it does a large adsorbed molecule, far too high. Short launches in RPBE start each run, seed its spins, and print the charges of r²SCAN+rVV10's orbitals, which they then hold still. Their energies and forces, of which VASP can warn, aren't used. HSE06's exact exchange is on VASP's coarser grid (PRECFOCK = Fast), which by an estimate puts about 1% of such cases off by 0.02 to 0.05 eV, or over 10% of a small value.", "search": "Paths were searched with the potential PET-MAD (PET-MAD-S 1.6, learned from r²SCAN without spin), with D3(BJ) added. From 1 choice of reacting atoms it relaxed 228 poses with the bonds half made, tried to climb from 30 of them to saddles, and drove the bonds from 16 other starts, and found 35 paths, repeats included. 8 of the lowest paths were then tried in DFT. The record gives one that runs downhill from the gas if there is one, and otherwise the lowest, preferring those without side reactions. Each saddle has a negative curvature in DFT, and was followed down on both sides. A lower path, or another reaction altogether, may exist. Any barrier between the gas and the path's start wasn't searched for in DFT. Beside those counts, a second search from 40 new starts, with another learned potential, offered DFT two further paths. The lowest product was also sought by a second search, from new starts. Adsorbed forms were then sought again, by 236 relaxations on PET-MAD, this time also keeping those in which a proton passes to a base. DFT relaxed none of the new forms.", "clusters": "A value “on a cluster” is the slab's in HSE06-D3(BJ), plus the named method's less HSE06-D3(BJ)'s on H22N2O2Si9, which is cut from each structure around the reacting atoms, with H on its 12 cut bonds. A gas is its own cluster. Those runs are PySCF's, all-electron and scalar-relativistic (X2C), with density fitting and no counterpoise correction. The functionals are in x2c-TZVPPall with added diffuse functions, and the VV10 and rVV10 terms are evaluated on densities that were converged without them. Whatever the cluster leaves out, such as most of a molecule's binding by dispersion, stays the hybrid's. As a test of the cut, the change from r²SCAN+rVV10 to HSE06-D3(BJ) in the barrier differs by 0.03 eV between cluster and slab, or 4% of that value. In six steps of deposition, ωB97M-V's values on a cluster lay a mean 0.07 eV (6%) from its values on the whole slab in our DFT code, mostly binding more, and 0.19 eV (25%) for one adsorption.", "zero_point_terms": "They are harmonic, from the vibrations of 14 atoms at and around the reacting bonds, with all the others held. DFT's are from central differences of 0.03 Å, which soften the turning of an X–H, so that a free H₂'s or HF's reads up to about 200i cm⁻¹. "}, "known_errors": ["Where 17 saddles from the same search were set against experiments, mostly for small molecules on silicon and metals, r²SCAN+rVV10's energy from the gas was off by 0.38 eV on average (70% of their mean size), and too low in 16. Against seven measured activation energies of eliminations from silanes, halodisilanes and germanes in the gas, r²SCAN+rVV10 with zero-point terms was off by 0.18 eV on average (8%), and missed our mark on the changes between like reactions (0.28 eV off, or about 100% of their mean size). On those molecules ωB97M-V (7%) and CCSD(T) (5%) met our marks. The highest step of one atom's removal didn't predict the measured activation energies of eight whole etches of Si and SiO₂, and missed our mark. Three of those, all by halogens or their atoms, had a stage for which no path to a stable product was found, and the other five were off by 0.8 eV on average (about 80%). These checks, and any counts of repeated searches, are from calculations in our DFT code, another code. The quickest 26 of 28 steps that were searched afresh in both codes had the same sort of outcome, though in one a search found only a part of the path. Their r²SCAN+rVV10 barriers and other energies differed by a mean 0.018 eV (under 2%), and by at most 0.05 eV but for two reaction energies (0.13 and 0.28 eV), whose searches probably found different products. The other 2 weren't compared.", "In a random 44 steps with a whole barrier, a harder search from another seed moved that by a mean 0.04 eV (3%), and lowered no highest saddle by over 0.05 eV, but in two it found only a barrier 0.3 or 0.5 eV (5 or 48%) higher. Of eight with a partial or stray path, it lowered one by 1.05 eV (75% of those barriers' mean). Of 11 with no barrier, it gave a saddle in one. ", "Energies are electronic ones, extrapolated to no smearing, with no zero-point, thermal or entropy terms and no spin–orbit coupling. They hold for this slab and coverage, and the slab's size wasn't varied for this case.", "A lower adsorbed form may still lie nearby. "], "reacting_bonds": {"mechanism_searched": "The reacting Si atom gains OH, and the N atom from which it parts gains H. The proton goes by way of a second H₂O, which takes it and gives up one of its own.", "site_and_mechanism": "by a relay", "bonds_to_form": ["Si49–O89", "O92–H90", "N73–H93"], "bonds_to_break": ["O89–H90", "O92–H93", "Si49–N73"]}, "outcome": "Three saddles were found on the path.", "values": [{"quantity": "barrier", "definition": "The energy of saddle 1 less that of the adsorbed complex. It's the path's largest rise from a minimum to a later saddle. The path itself starts 0.37 eV above the latter, and no barrier between those two was calculated.", "eV": {"r²SCAN+rVV10": 0.9, "HSE06-D3(BJ)": 0.99, "rev-vdW-DF2": 0.83, "RPBE": 1.02, "ωB97M-V on a cluster": 1.1}, "agreement": "The slab's 3 methods with dispersion span 0.16 eV, or 18% of r²SCAN+rVV10's value.", "zero_point_term_to_add_eV": {"r²SCAN+rVV10": -0.09}}, {"quantity": "saddle's energy from the gas", "definition": "The energy of saddle 1 less that of the reactants apart. It's negative where the saddle lies below the gas's level.", "eV": {"r²SCAN+rVV10": -0.26, "HSE06-D3(BJ)": -0.09, "rev-vdW-DF2": -0.27, "RPBE": 0.66, "ωB97M-V on a cluster": 0.02}, "agreement": "The slab's 3 methods with dispersion agree on the sign, and span 0.18 eV, or 69% of r²SCAN+rVV10's value. RPBE, without dispersion, has the opposite sign to r²SCAN+rVV10.", "zero_point_term_to_add_eV": {"r²SCAN+rVV10": 0.08}}, {"quantity": "reverse barrier", "definition": "The energy of saddle 1 less that of the path's end. It's the largest such rise on the way back from the path's end.", "eV": {"r²SCAN+rVV10": 0.86, "HSE06-D3(BJ)": 0.92, "rev-vdW-DF2": 0.75, "RPBE": 0.91, "ωB97M-V on a cluster": 1.07}, "agreement": "The slab's 3 methods with dispersion span 0.17 eV, or 20% of r²SCAN+rVV10's value.", "zero_point_term_to_add_eV": {"r²SCAN+rVV10": -0.1}}, {"quantity": "adsorption energy", "definition": "The energy of the adsorbed complex less that of the reactants apart. It's negative where the gas binds, before it reacts. Only places near the reacting sites were searched.", "eV": {"r²SCAN+rVV10": -1.16, "HSE06-D3(BJ)": -1.09, "rev-vdW-DF2": -1.1, "RPBE": -0.36, "ωB97M-V on a cluster": -1.07}, "agreement": "The slab's 3 methods with dispersion agree on the sign, and span 0.07 eV, or 6% of r²SCAN+rVV10's value. RPBE, without dispersion, has the same sign as r²SCAN+rVV10.", "zero_point_term_to_add_eV": {"r²SCAN+rVV10": 0.17}}, {"quantity": "reaction energy", "definition": "The energy of the products apart less that of the reactants apart. It's negative where the step releases energy. The surface after was relaxed from this path's end, and may not be in its lowest form.", "eV": {"r²SCAN+rVV10": -0.43, "HSE06-D3(BJ)": -0.37, "rev-vdW-DF2": -0.41, "RPBE": -0.43, "ωB97M-V on a cluster": -0.41}, "agreement": "The slab's 3 methods with dispersion agree on the sign, and span 0.06 eV, or 14% of r²SCAN+rVV10's value. RPBE, without dispersion, has the same sign as r²SCAN+rVV10.", "zero_point_term_to_add_eV": {"r²SCAN+rVV10": 0.04}}, {"quantity": "reaction energy before anything leaves", "definition": "The energy of the path's end less that of the reactants apart.", "eV": {"r²SCAN+rVV10": -1.12, "HSE06-D3(BJ)": -1.02, "rev-vdW-DF2": -1.02, "RPBE": -0.25, "ωB97M-V on a cluster": -1.05}, "agreement": "The slab's 3 methods with dispersion agree on the sign, and span 0.10 eV, or 9% of r²SCAN+rVV10's value. RPBE, without dispersion, has the same sign as r²SCAN+rVV10.", "zero_point_term_to_add_eV": {"r²SCAN+rVV10": 0.19}}, {"quantity": "desorption energy of what leaves", "definition": "The energy of the products apart less that of the path's end. It includes the surface's relaxation afterwards, and no barrier to it was searched for.", "eV": {"r²SCAN+rVV10": 0.69, "HSE06-D3(BJ)": 0.64, "rev-vdW-DF2": 0.61, "RPBE": -0.18, "ωB97M-V on a cluster": 0.64}, "agreement": "The slab's 3 methods with dispersion agree on the sign, and span 0.08 eV, or 12% of r²SCAN+rVV10's value. RPBE, without dispersion, has the opposite sign to r²SCAN+rVV10.", "zero_point_term_to_add_eV": {"r²SCAN+rVV10": -0.15}}], "rate_constants": {"about": "log₁₀ of rates in s⁻¹ over one saddle at one site, by harmonic transition-state theory. Each takes its method's energies, and r²SCAN+rVV10's quantum vibrations of the atoms that the zero-point terms cover, with those under 50 cm⁻¹ raised to that. The spread is that of the methods with dispersion. It isn't the whole error, since tunnelling, other paths, anharmonic motion and the other atoms' entropy are left out. None is given where a barrier is too low for the theory, or from a molecule that the method binds by under 3kT. They haven't been checked against measurements, and aren't rates of growth or etching.", "tables": [{"of": "From the adsorbed complex over saddle 1. The molecule can desorb instead, so this doesn't rank gases by how readily they react. ", "rates": [{"celsius": 25, "log10_per_second": {"r²SCAN+rVV10": -2.7, "HSE06-D3(BJ)": -4.3, "rev-vdW-DF2": -1.5, "RPBE": -4.8, "ωB97M-V on a cluster": -6.0}, "spread_in_decades": 4.5}, {"celsius": 250, "log10_per_second": {"r²SCAN+rVV10": 2.8, "HSE06-D3(BJ)": 1.9, "rev-vdW-DF2": 3.5, "RPBE": 1.6, "ωB97M-V on a cluster": 0.9}, "spread_in_decades": 2.6}, {"celsius": 600, "log10_per_second": {"r²SCAN+rVV10": 5.6, "HSE06-D3(BJ)": 5.1, "rev-vdW-DF2": 6.0, "RPBE": null, "ωB97M-V on a cluster": 4.5}, "spread_in_decades": 1.5}]}, {"of": "Backwards from the path's end over saddle 1. The molecule can desorb instead, so this doesn't rank gases by how readily they react. ", "rates": [{"celsius": 25, "log10_per_second": {"r²SCAN+rVV10": -1.7, "HSE06-D3(BJ)": -2.7, "rev-vdW-DF2": 0.2, "RPBE": null, "ωB97M-V on a cluster": -5.2}, "spread_in_decades": 5.4}, {"celsius": 250, "log10_per_second": {"r²SCAN+rVV10": 3.4, "HSE06-D3(BJ)": 2.8, "rev-vdW-DF2": 4.4, "RPBE": null, "ωB97M-V on a cluster": 1.4}, "spread_in_decades": 3.0}, {"celsius": 600, "log10_per_second": {"r²SCAN+rVV10": 6.0, "HSE06-D3(BJ)": 5.6, "rev-vdW-DF2": 6.6, "RPBE": null, "ωB97M-V on a cluster": 4.8}, "spread_in_decades": 1.8}]}]}, "notes": ["A separate search over sites and conformers found no product of this equation alone that lies more than 0.05 eV below this path's."], "states": {"about": "All of these are r²SCAN+rVV10's, unless a key names another method. An atom's number is its place in the cell, and a bonded neighbour is any atom within about 1.3 times the sum of the covalent radii, which at a saddle can be a mere contact. Energies count from the surface before the step, with any arriving gas far away. An imaginary wavenumber is from DFT's curvature along a direction that the optimiser's model gave, so its size is roughly a lower limit. Stiff vibrations are the harmonic ones above 1300 cm⁻¹, of the atoms around the reacting bonds alone. A slab's gap and edges are those of the whole thin slab at its k-points, surface states and underside included, so they aren't the material's own. Those points omit Γ, so they can overstate even the slab's gap, and serve only to compare states. Where a molecule has no bound empty level, its LUMO is a state of its box. The dipole is the whole cell's, and is positive where its positive end is on top. Bader's charges are left out where their basins were doubtful, and on a slab with covalent bonds between like atoms, where their signs can mislead. Hirshfeld's are on another scale, and are usually several times smaller. ", "in_order": [{"state": "the surface before the step", "is": "a minimum", "lengths_Å": {"Si49–N73": 1.74}, "stiff_vibrations_per_cm": [1567, 2124, 3480, 3566], "bonded_neighbours_Å": {"Si49": "N73 1.74, Si41 2.36, Si48 2.37, Si52 2.42", "N73": "H75 1.01, H74 1.01, Si49 1.74"}, "hirshfeld_charges_e": {"Si49": 0.15, "N73": -0.3}, "gap_eV": {"r²SCAN+rVV10": 1.52, "HSE06-D3(BJ)": 1.96}, "band_edges_from_the_vacuum_eV": {"r²SCAN+rVV10": {"highest_filled": -4.54, "lowest_empty": -3.02}, "HSE06-D3(BJ)": {"highest_filled": -4.84, "lowest_empty": -2.87}}, "dipole_e_Å": 0.43}, {"state": "the first arriving gas", "is": "a molecule of H₂O", "lengths_Å": {"O89–H90": 0.96}, "stiff_vibrations_per_cm": [1629, 3778, 3882], "bonded_neighbours_Å": {"O89": "H90 0.96, H91 0.96", "H90": "O89 0.96"}, "hirshfeld_charges_e": {"O89": -0.31, "H90": 0.15}, "homo_lumo_gap_eV": {"r²SCAN+rVV10": 7.19, "HSE06-D3(BJ)": 7.95}}, {"state": "the second arriving gas", "is": "a molecule of H₂O", "lengths_Å": {"O92–H93": 0.96}, "stiff_vibrations_per_cm": [1629, 3778, 3882], "bonded_neighbours_Å": {"O92": "H93 0.96, H94 0.96", "H93": "O92 0.96"}, "hirshfeld_charges_e": {"O92": -0.31, "H93": 0.15}, "homo_lumo_gap_eV": {"r²SCAN+rVV10": 7.19, "HSE06-D3(BJ)": 7.95}}, {"state": "the adsorbed complex", "is": "a minimum off the path, the lowest that was found with the gas whole, which may lie at another site", "energy_eV": -1.16, "lengths_Å": {"O92–H90": 3.23, "O89–H90": 0.96, "O92–H93": 0.99, "H93–N73": 1.84, "H91–N83": 1.95}, "bonded_neighbours_Å": {"N73": "H75 1.02, H74 1.02, Si49 1.77", "N83": "H85 1.02, H84 1.02, Si55 1.76", "O89": "H90 0.96, H91 0.98", "H90": "O89 0.96", "H91": "O89 0.98", "O92": "H94 0.96, H93 0.99", "H93": "O92 0.99"}, "hirshfeld_charges_e": {"N73": -0.27, "N83": -0.27, "O89": -0.28, "H90": 0.12, "H91": 0.1, "O92": -0.28, "H93": 0.09}, "gap_eV": {"r²SCAN+rVV10": 1.53, "HSE06-D3(BJ)": 1.98}, "dipole_e_Å": 0.54}, {"state": "the path's start", "is": "a minimum", "energy_eV": -0.79, "lengths_Å": {"Si49–O89": 4.02, "O92–H90": 1.78, "N73–H93": 1.72, "O89–H90": 0.98, "O92–H93": 1.0, "Si49–N73": 1.79}}, {"state": "saddle 1", "is": "a saddle", "energy_eV": -0.26, "lengths_Å": {"Si49–O89": 3.15, "O92–H90": 1.27, "N73–H93": 1.24, "O89–H90": 1.14, "O92–H93": 1.26, "Si49–N73": 1.85}, "angles_deg": {"H90–O89–Si49": 89, "N73–Si49–O89": 76, "O89–H90–O92": 168, "H93–O92–H90": 90, "O92–H93–N73": 171, "Si49–N73–H93": 121}, "imaginary_wavenumber_per_cm": 852, "bonded_neighbours_Å": {"Si49": "N73 1.85, Si48 2.33, Si41 2.35, Si52 2.42", "N73": "H75 1.02, H74 1.03, H93 1.24, Si49 1.85", "O89": "H91 0.96, H90 1.14, Si50 2.10", "H90": "O89 1.14", "O92": "H94 0.96, H93 1.26", "H93": "N73 1.24, O92 1.26"}, "hirshfeld_charges_e": {"Si49": 0.15, "N73": -0.19, "O89": -0.23, "H90": 0.09, "O92": -0.28, "H93": 0.09}, "gap_eV": {"r²SCAN+rVV10": 1.5, "HSE06-D3(BJ)": 1.93}, "dipole_e_Å": 0.76, "other_bonds_since_the_reactants": "Si50–O89 formed"}, {"state": "intermediate 1", "is": "a minimum", "energy_eV": -0.61, "lengths_Å": {"Si49–O89": 3.26, "O92–H90": 1.0, "N73–H93": 1.04, "O89–H90": 1.61, "O92–H93": 1.78, "Si49–N73": 1.9}, "other_bonds_since_the_reactants": "Si50–O89 formed"}, {"state": "saddle 2", "is": "a saddle", "energy_eV": -0.29, "lengths_Å": {"Si49–O89": 2.35, "O92–H90": 1.01, "N73–H93": 1.04, "O89–H90": 1.57, "O92–H93": 1.81, "Si49–N73": 1.91}, "angles_deg": {"H90–O89–Si49": 113, "N73–Si49–O89": 81, "O89–H90–O92": 162, "H93–O92–H90": 75, "O92–H93–N73": 161, "Si49–N73–H93": 116}, "bonded_neighbours_Å": {"Si49": "N73 1.91, Si41 2.35, Si52 2.40, Si48 2.41", "N73": "H75 1.02, H93 1.04, H74 1.04, Si49 1.91", "O89": "H91 0.97", "H90": "O92 1.01", "O92": "H94 0.96, H90 1.01", "H93": "N73 1.04"}, "hirshfeld_charges_e": {"Si49": 0.16, "N73": -0.14, "O89": -0.28, "H90": 0.09, "O92": -0.29, "H93": 0.11}, "gap_eV": {"r²SCAN+rVV10": 1.51, "HSE06-D3(BJ)": 1.94}, "dipole_e_Å": 0.75}, {"state": "intermediate 2", "is": "a minimum", "energy_eV": -1.01, "lengths_Å": {"Si49–O89": 1.74, "O92–H90": 0.98, "N73–H93": 1.02, "O89–H90": 1.75, "O92–H93": 2.1, "Si49–N73": 2.07}}, {"state": "saddle 3", "is": "a saddle", "energy_eV": -0.8, "lengths_Å": {"Si49–O89": 1.71, "O92–H90": 0.98, "N73–H93": 1.02, "O89–H90": 1.74, "O92–H93": 2.39, "Si49–N73": 2.66}, "angles_deg": {"H90–O89–Si49": 126, "N73–Si49–O89": 67, "O89–H90–O92": 173, "H93–O92–H90": 64, "O92–H93–N73": 138, "Si49–N73–H93": 111}, "bonded_neighbours_Å": {"Si49": "O89 1.71, Si48 2.37, Si41 2.38, Si52 2.43", "N73": "H75 1.02, H93 1.02, H74 1.02", "O89": "H91 0.97, Si49 1.71", "H90": "O92 0.98", "O92": "H94 0.96, H90 0.98", "H93": "N73 1.02"}, "hirshfeld_charges_e": {"Si49": 0.18, "N73": -0.23, "O89": -0.25, "H90": 0.1, "O92": -0.28, "H93": 0.09}, "gap_eV": {"r²SCAN+rVV10": 1.55, "HSE06-D3(BJ)": 1.99}, "dipole_e_Å": 0.67}, {"state": "the path's end", "is": "a minimum", "energy_eV": -1.12, "lengths_Å": {"Si49–O89": 1.69, "O92–H90": 0.98, "N73–H93": 1.01, "O89–H90": 1.84, "O92–H93": 4.71, "Si49–N73": 3.71}, "bonded_neighbours_Å": {"Si49": "O89 1.69, Si48 2.36, Si41 2.36, Si52 2.41", "N73": "H75 1.01, H93 1.01, H74 1.02", "O89": "H91 0.97, Si49 1.69", "H90": "O92 0.98", "O92": "H94 0.96, H90 0.98", "H93": "N73 1.01"}, "hirshfeld_charges_e": {"Si49": 0.16, "N73": -0.27, "O89": -0.25, "H90": 0.11, "O92": -0.28, "H93": 0.08}, "gap_eV": {"r²SCAN+rVV10": 1.54, "HSE06-D3(BJ)": 1.98}, "dipole_e_Å": 0.37}, {"state": "the surface after the step", "is": "a minimum", "lengths_Å": {"Si49–O89": 1.66}, "stiff_vibrations_per_cm": [2144, 3646], "bonded_neighbours_Å": {"Si49": "O89 1.66, Si48 2.35, Si41 2.36, Si52 2.42", "O89": "H91 0.97, Si49 1.66"}, "hirshfeld_charges_e": {"Si49": 0.17, "O89": -0.31}, "gap_eV": {"r²SCAN+rVV10": 1.55, "HSE06-D3(BJ)": 1.99}, "band_edges_from_the_vacuum_eV": {"r²SCAN+rVV10": {"highest_filled": -4.54, "lowest_empty": -2.99}, "HSE06-D3(BJ)": {"highest_filled": -4.83, "lowest_empty": -2.84}}, "dipole_e_Å": 0.46}, {"state": "the first leaving gas", "is": "a molecule of H₂O", "lengths_Å": {"O92–H90": 0.96}, "stiff_vibrations_per_cm": [1631, 3781, 3883], "bonded_neighbours_Å": {"H90": "O92 0.96", "O92": "H94 0.96, H90 0.96"}, "hirshfeld_charges_e": {"H90": 0.15, "O92": -0.31}, "homo_lumo_gap_eV": {"r²SCAN+rVV10": 7.19, "HSE06-D3(BJ)": 7.96}}, {"state": "the second leaving gas", "is": "a molecule of NH₃", "lengths_Å": {"N73–H93": 1.01}, "stiff_vibrations_per_cm": [1662, 1662, 3443, 3565, 3565], "bonded_neighbours_Å": {"N73": "H93 1.01, H74 1.01, H75 1.01", "H93": "N73 1.01"}, "hirshfeld_charges_e": {"N73": -0.3, "H93": 0.1}, "homo_lumo_gap_eV": {"r²SCAN+rVV10": 6.21, "HSE06-D3(BJ)": 6.76}}]}, "structures": {"about": "Positions in Å of the reacting groups and the atoms that hold them, with the vacuum along +z. The minima and saddles are r²SCAN+rVV10's. The slab is periodic in its plane, so two bonded atoms may be printed a cell apart.", "the path's start": "Si41 4.17 6.73 13.77; Si48 1.44 3.99 13.65; Si49 3.18 4.93 14.93; Si50 5.98 7.69 15.00; Si52 4.91 3.23 14.99; N73 2.51 5.37 16.52; H74 1.98 4.58 16.89; H75 1.82 6.12 16.40; O89 6.06 5.05 17.73; H90 5.34 5.56 18.17; H91 6.83 5.62 17.79; O92 3.93 6.59 18.50; H93 3.39 6.10 17.81; H94 3.49 6.43 19.34", "saddle 1": "Si41 4.16 6.76 13.80; Si48 1.41 3.96 13.59; Si49 3.14 4.91 14.84; Si50 5.90 7.59 15.22; Si52 4.89 3.25 14.96; N73 2.30 5.32 16.43; H74 1.79 4.49 16.75; H75 1.57 6.01 16.22; O89 5.43 6.11 16.63; H90 4.66 6.31 17.45; H91 6.23 5.77 17.03; O92 3.63 6.52 18.17; H93 2.94 5.85 17.36; H94 3.70 6.07 19.02", "saddle 2": "Si41 4.14 6.78 13.72; Si48 1.50 4.02 13.67; Si49 3.32 4.96 14.95; Si50 5.87 7.59 15.11; Si52 4.93 3.17 14.92; N73 2.24 5.25 16.49; H74 1.67 4.39 16.68; H75 1.56 5.98 16.26; O89 4.95 5.88 16.37; H90 4.36 6.30 17.76; H91 5.62 5.23 16.59; O92 3.71 6.56 18.50; H93 2.73 5.56 17.35; H94 4.10 6.27 19.33", "saddle 3": "Si41 4.14 6.71 13.80; Si48 1.47 3.98 13.75; Si49 3.24 4.88 15.03; Si50 5.94 7.71 14.98; Si52 4.97 3.18 14.84; N73 1.09 5.93 16.19; H74 0.90 5.06 16.69; H75 0.23 6.23 15.75; O89 3.37 4.95 16.74; H90 3.30 6.38 17.71; H91 4.08 4.36 17.02; O92 3.26 7.26 18.15; H93 1.35 6.64 16.87; H94 3.16 7.06 19.09", "the path's end": "Si41 4.16 6.74 13.76; Si48 1.43 3.99 13.74; Si49 3.26 4.89 14.91; Si50 5.97 7.70 14.97; Si52 4.97 3.19 14.90; N73 -0.03 5.67 16.43; H74 0.12 4.73 16.80; H75 -0.78 6.09 16.96; O89 2.92 5.26 16.53; H90 4.44 5.48 17.55; H91 2.37 4.59 16.96; O92 5.27 5.68 18.02; H93 0.81 6.21 16.62; H94 5.88 4.98 17.74"}, "run_times": ["search for the step's paths with the learned potential PET-MAD and D3(BJ) (94 atoms): 12,117 s on 16 vCPUs (AMD EPYC).", "starts for a second search with the learned potential PET-MAD and D3(BJ) (94 atoms): 231 s on 8 vCPUs (Intel Xeon).", "searches for saddles and their ends with a learned potential, and not DFT (94 atoms): 103 s on one shared H100.", "single points on a second search's paths with the learned potential PET-MAD and D3(BJ) (94 atoms): 125 s on 4 vCPUs (AMD EPYC).", "search for the lowest product with the learned potential PET-MAD and D3(BJ), 2 runs (91 to 94 atoms): 210 to 417 s each on 16 vCPUs (AMD EPYC, Intel Xeon).", "first guesses at the step's saddles with the learned potential PET-MAD and D3(BJ) (91 atoms): 513 s on 16 vCPUs (AMD EPYC).", "relaxations with a learned potential, and not DFT (87 atoms): 11 s on one shared H100.", "checks of the proposed structures with the learned potential PET-MAD and D3(BJ) (91 atoms): 29 s on 8 vCPUs (AMD EPYC).", "search for adsorbed complexes with the learned potential PET-MAD and D3(BJ), 2 runs (94 atoms): 729 to 732 s each on 16 vCPUs (AMD EPYC).", "single points of a molecule or a capped cluster in HSE06-D3(BJ), ωB97M-V, r²SCAN+rVV10, in a triple-zeta basis, in PySCF, 7 runs (28 to 35 atoms): 252 to 615 s each on 16 vCPUs (AMD EPYC, Intel Xeon).", "single points of a molecule or a capped cluster in HSE06-D3(BJ), ωB97M-V, r²SCAN+rVV10, in a triple-zeta basis, in PySCF, 3 runs (3 to 4 atoms): 9 to 18 s each on 8 vCPUs (AMD EPYC, Intel Xeon)."]}